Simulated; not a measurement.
{"formula": "In2TeSe", "space_group": "P-6m2", "property": "lattice thermal conductivity", "of": {"temperature_K": 300}, "method": {"name": "the phonons' Boltzmann equation with three-phonon, four-phonon and isotope scattering, and wave-like tunnelling between branches, on forces from r²SCAN+rVV10", "program": "The DFT code, phono3py 4.13 and FourPhonon 1.3, with our own scripts for the force constants", "known_error": "In our test of r²SCAN+rVV10 near 300 K on 14 crystals of layers or chains, and none of molecules, it was typically a factor of 1.4 from the measured value, and mostly too high."}, "notes": ["Te and Se are ordered here on sites with like surroundings, over which a real sample may mix them at random. The conductivity is the ordered model's. Scattering by disorder is left out, so the disordered alloy's may be several times lower, above all where it mixes unlike masses.", "The conductivity is a mean over directions, for the perfect lattice as it is at 0 K, whether or not that survives to this temperature.", "The force constants were fitted to the forces in 108 randomly displaced supercells, with Born charges found by perturbation theory with r²SCAN.", "Across weak bonds the value is the least sure: in three layered crystals, other random supercells moved it by 11 to 24%, and the ratio of the best direction to the worst by up to 37%.", "The strongest bonds set the cubic forces' share, which says little of a loosely held atom.", "The carriers' medians are weighted by the heat that each mode carries, and that of the free path needn't be the product of the other two. These medians follow whichever modes still carry the heat, so more scattering can raise them.", "The carriers' speed along a direction is only its part that way, and the figures that name no direction are of the mean.", "Branches are counted from the lowest at each wavevector.", "The phonons' mesh has 1,445 wavevectors, and a listed mode's share of the heat is that of all its equivalent wavevectors together. The modes nearest Γ also stand for the longer waves that the mesh misses, so their shares, and those of the lowest frequencies, depend on the mesh. The four-phonon rates are sampled at random, so the lifetime and share of a mode that is scattered mostly that way can be far off.", "Tunnelling between branches is in the conductivity, and is left out of the shares of the heat and of the medians. Tunnelling isn't calculated again for any figure in grains, with one isotope or without four-phonon scattering.", "The grains' walls are taken to scatter every phonon.", "Wavevectors q are in the reciprocal axes of the conventional cell.", "The values leave out spin–orbit coupling.", "The remaining notes are on the crystal's structure and ground state.", "The ground state's two gaps alone don't show whether spin–orbit coupling has inverted the bands."], "caution": "The crystal's structure or ground state is in some doubt; see the notes after the results.", "structure": {"cell": {"a": 4.17, "c": 17.248}, "sites": [["In", "2g", 0, 0, 0.0803], ["In", "2h", "1/3", "2/3", 0.419], ["Te", "2i", "2/3", "1/3", 0.1647], ["Se", "2g", 0, 0, 0.3504]], "relaxed_in": "r²SCAN+rVV10", "starting_structure": "a calculated one, made by putting other elements into a structure from the Materials Project or the Crystallography Open Database and relaxing it with the learned potential PET-OMat"}, "values": {"conductivity_W_per_m_K": 5.3, "conductivity_by_axis_W_per_m_K": {"a": 7.7, "b": 7.7, "c": 0.67}, "isotopically_pure_conductivity_W_per_m_K": 5.4, "conductivity_in_100_nm_grains_W_per_m_K": 3.1, "lattice_thermal_diffusivity_mm2_per_s": 4.3, "isochoric_heat_capacity_MJ_per_m3_K": 1.23, "heat_carriers": {"median_free_path_nm": 64, "median_speed_km_per_s": 1.5, "median_lifetime_ps": 38, "percent_of_heat_capacity_that_carries_half_the_heat": 2.7}, "heat_carriers_along_the_best_direction": {"median_speed_km_per_s": 1.2, "median_lifetime_ps": 37, "percent_of_heat_capacity_that_carries_half_the_heat": 1.9}, "heat_carriers_along_the_worst_direction": {"median_speed_km_per_s": 0.89, "median_lifetime_ps": 76, "percent_of_heat_capacity_that_carries_half_the_heat": 0.15}, "frequency_below_which_heat_is_carried_cm-1": {"50%": 36, "90%": 68}, "percent_of_heat_by_frequency_cm-1": {"0 to 10": 3, "10 to 20": 20, "20 to 30": 13, "30 to 40": 24, "40 to 50": 15, "50 to 60": 9, "60 to 70": 8, "70 to 80": 4, "over 80": 4}, "percent_of_heat_by_branch": {"1": 10, "2": 18, "3": 18, "4": 10, "5": 13, "6": 8, "7 to 24": 24}, "modes_that_carry_the_most_heat": [{"branch": 3, "at": "q = (1/17, 0, 0)", "equivalent_wavevectors": 6, "frequency_cm-1": 18, "speed_km_per_s": 3.2, "lifetime_ps": 180, "percent_of_heat": 4.7}, {"branch": 3, "at": "q = (1/17, 0, 1/5)", "equivalent_wavevectors": 12, "frequency_cm-1": 19, "speed_km_per_s": 3.1, "lifetime_ps": 110, "percent_of_heat": 4.1}, {"branch": 2, "at": "q = (1/17, 0, 0)", "equivalent_wavevectors": 6, "frequency_cm-1": 10, "speed_km_per_s": 1.8, "lifetime_ps": 430, "percent_of_heat": 3.5}, {"branch": 2, "at": "q = (1/17, 0, 1/5)", "equivalent_wavevectors": 12, "frequency_cm-1": 11, "speed_km_per_s": 1.7, "lifetime_ps": 150, "percent_of_heat": 2.0}, {"branch": 5, "at": "q = (1/17, 1/17, 1/5)", "equivalent_wavevectors": 12, "frequency_cm-1": 30, "speed_km_per_s": 2.6, "lifetime_ps": 71, "percent_of_heat": 1.6}, {"branch": 5, "at": "q = (2/17, 0, 1/5)", "equivalent_wavevectors": 12, "frequency_cm-1": 35, "speed_km_per_s": 2.7, "lifetime_ps": 68, "percent_of_heat": 1.6}, {"branch": 1, "at": "q = (1/17, 0, 1/5)", "equivalent_wavevectors": 12, "frequency_cm-1": 10, "speed_km_per_s": 1.5, "lifetime_ps": 120, "percent_of_heat": 1.1}, {"branch": 2, "at": "q = (1/17, 1/17, 1/5)", "equivalent_wavevectors": 12, "frequency_cm-1": 20, "speed_km_per_s": 1.9, "lifetime_ps": 83, "percent_of_heat": 1.1}], "heat_capacity_weighted_anharmonic_linewidth_percent_of_frequency": 1.0, "cubic_forces_at_classical_thermal_displacements_percent_of_harmonic": 19, "four_phonon_percent_of_heat_carrying_phonons_scattering": 15, "tunnelling_percent_of_conductivity": 1}, "ground_state": {"method": "r²SCAN+rVV10", "program": "dft", "energy_above_hull_meV_per_atom": 19, "magnetic_order": "none"}, "notes_on_the_results": {"notes": ["The conductivity would be 23% higher without four-phonon scattering, and 10% lower in the relaxation-time approximation.", "Our own correction for the longest sound waves, which phono3py's mesh samples poorly, gives 8% of the conductivity.", "A separate calculation of its harmonic spectrum, by frozen waves, found no imaginary mode at its own wavevectors.", "The remaining notes are on the crystal's structure and ground state.", "In r²SCAN+rVV10, a gap as narrow as this crystal's is often half the real one, or less."]}, "run_times": {"this_property": ["Drawing of randomly displaced supercells: 1 s on 4 vCPUs (Intel Xeon).", "r²SCAN+rVV10 single point, 86 runs: from 27 s (32 atoms, 6 k-points) to 2.2 min (40 atoms, 24 k-points) on 16 vCPUs, summing to 76 min.", "r²SCAN+rVV10 single point, 26 runs: from 72 s (24 atoms, 8 k-points) to 2.0 min (32 atoms, 4 k-points) on 4 vCPUs, summing to 40 min.", "r²SCAN DFPT permittivity and Born charges with their ground state (8 atoms, 243 k-points, 1,536-point k-mesh for the field's response in a reduced basis): 8.1 min on 16 vCPUs (AMD EPYC).", "phono3py and FourPhonon, phonon Boltzmann transport with three-phonon scattering and randomly sampled four-phonon processes, after a fit of force constants to given forces (8 atoms, 1,445 three-phonon q-points): 4.6 min on 16 vCPUs (Intel Xeon).", "Together these used 26 vCPU-hours."]}}